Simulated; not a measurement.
{"material": "amorphous Sb₁₂Ge₁₁Se₇₇", "family": "infrared chalcogenide glasses", "design": {"base": "Se", "second": "Ge", "second_percent": 11, "third": "Sb", "third_percent": 12, "fourth": null, "fourth_percent": 0}, "nominal_atomic_percent": {"Ge": 11.0, "Sb": 12.0, "Se": 77.0}, "method": "One cell of this glass, which learned potentials quenched from the melt and DFT then relaxed. One cell's values scatter about the glass's. The melts were cooled under a load, which was chosen to bring six trial glasses near their measured densities. So fast a quench leaves more disorder than a real glass has, and the composition may really crystallise or unmix. VASP then calculated the cells in r²SCAN+rVV10 at one k-point, without spin. A cell counts as relaxed if no force is over 0.15 eV/Å. A learned potential proposes how the ions follow a strain or a field, and directions in which it slides are pinned. That can leave one cell's modulus a fifth too high. The moduli are Voigt's averages, an upper bound. Neighbours are counted within 0.4 Å of the sum of their covalent radii but not across four-membered rings, and their means are over the atoms. The mean bond length averages each kind of bond's median. The formation energy is from the elements' crystals and molecules, whose runs had their own cutoff and k-meshes, with no correction. The electrons' responses are plain r²SCAN's. The spectrum is of independent electrons on a finer mesh, with the empty bands raised by HSE06's shift. Tauc's line is fitted where α is 100,000 to 400,000 per cm. The index is at 1550 nm, from that spectrum alone. The index leaves out the defects' absorption, below the Tauc gap or under 0.25 eV in r²SCAN. A nearly gapless cell's index can be a fifth from the others'.", "check_against_measurements": {"summary": "Against measurements on chalcogenide films and glasses, this method's mean error, and its root-mean-square error in a change, were: density 3% low and 4% (32 cases, and 1 with no value); Young's modulus 14% low and 20% (32 cases); index 7% high and 11% (18 cases); dielectric constant κ 4% high and 24% (8 cases, and 2 with no value); Tauc gap 22% low and 29% (27 cases). Over amorphous materials of all sorts, they were 1% high and 2% for 50 bond lengths, and 1% high and 13% for 53 coordination numbers. Between like materials the Tauc gap did no better than predicting no change. There were too few cases to judge dielectric constant κ. No formation energy or thermal conductivity was compared.", "properties": {"density": {"bar": "met", "least_change_taken_as_resolved": "10%"}, "Young's modulus": {"bar": "missed, with an error in a change of 20%, against a bar of 13% and 44% for predicting no change", "least_change_taken_as_resolved": "22%"}, "refractive index": {"bar": "missed, with an error in a change of 11%, against a bar of 3.5% and 22% for predicting no change", "least_change_taken_as_resolved": "13%"}, "mean bond length": {"bar": "missed, with an error in a change of 2.7% among films, against a bar of 2% and 22% for predicting no change", "least_change_taken_as_resolved": "4%"}, "mean coordination number": {"bar": "missed, with an error in a change of 13% (15% among films), against a bar of 10% and 69% for predicting no change", "least_change_taken_as_resolved": "17%"}}, "failed": {"Tauc gap, between like materials": "an error in a change of 29%, against a bar of 9% and 24% for predicting no change"}}, "atoms_in_the_cell": {"Ge": 11, "Sb": 12, "Se": 77}, "density_g_per_cm3": 4.489, "youngs_modulus_gpa": 13.156, "mean_coordination": 2.36, "mean_bond_length_angstrom": 2.454, "formation_energy_ev_per_atom": -0.088, "static_dielectric_constant": 10.641, "refractive_index": 2.728, "tauc_gap_ev": 1.504, "bulk_modulus_gpa": 11.968, "shear_modulus_gpa": 4.995, "electronic_dielectric_constant": 7.224, "hse06_gap_between_levels_at_gamma_ev": 1.747, "failures": [], "structure_from_the_learned_potential": {"cubic_cell_side_angstrom": 14.407, "positions_angstrom": {"Ge": [[11.924, 5.854, 0.248], [14.4, 8.864, 10.957], [12.985, 10.493, 13.612], [0.745, 0.885, 9.062], [11.278, 13.534, 12.457], [6.158, 7.904, 3.284], [5.502, 0.724, 4.802], [9.259, 5.41, 9.245], [2.701, 1.961, 6.281], [7.332, 13.439, 3.014], [9.209, 6.115, 2.336]], "Sb": [[13.421, 0.004, 5.632], [3.309, 9.614, 10.105], [3.937, 10.534, 6.382], [5.668, 4.467, 12.471], [6.497, 10.166, 0.94], [9.417, 11.727, 0.143], [6.406, 8.552, 12.213], [2.156, 4.587, 11.793], [11.976, 13.32, 2.413], [13.153, 5.085, 3.753], [0.287, 10.765, 7.497], [10.699, 2.978, 11.617]], "Se": [[11.399, 10.879, 8.825], [11.4, 6.256, 5.31], [4.437, 8.982, 2.045], [7.884, 11.675, 8.584], [13.618, 13.679, 8.384], [1.549, 11.726, 3.707], [0.782, 9.901, 14.348], [5.612, 7.497, 5.566], [13.336, 6.841, 1.868], [7.825, 9.616, 3.126], [12.29, 11.878, 4.81], [9.806, 11.759, 11.947], [7.579, 1.789, 11.533], [1.943, 3.879, 1.0], [11.382, 0.649, 10.675], [11.295, 0.575, 7.037], [2.253, 5.737, 5.556], [3.704, 0.338, 13.335], [7.469, 1.572, 13.827], [14.384, 7.0, 9.473], [4.133, 3.304, 10.739], [1.522, 8.322, 12.746], [12.266, 8.939, 11.972], [0.447, 11.051, 10.146], [14.097, 10.414, 4.246], [11.471, 10.327, 0.999], [2.711, 13.915, 0.918], [9.791, 3.506, 5.79], [3.237, 1.053, 4.15], [9.519, 12.486, 3.271], [12.579, 9.193, 7.715], [6.075, 12.727, 1.125], [11.395, 3.559, 0.593], [13.446, 12.717, 12.923], [4.344, 3.637, 6.563], [12.881, 5.842, 12.477], [2.193, 6.262, 9.773], [10.283, 14.259, 0.133], [0.891, 0.979, 11.409], [10.02, 7.312, 8.078], [7.841, 4.711, 6.072], [0.062, 6.597, 5.44], [9.42, 1.139, 5.711], [6.436, 11.124, 11.858], [5.3, 7.862, 10.007], [13.165, 3.487, 12.33], [2.917, 0.517, 8.156], [10.949, 3.766, 9.154], [7.568, 14.102, 8.559], [7.946, 8.416, 8.473], [2.364, 12.546, 5.762], [4.35, 11.582, 8.712], [5.541, 2.836, 0.076], [12.227, 1.195, 3.454], [8.918, 8.305, 11.48], [7.13, 9.144, 6.421], [3.733, 5.938, 13.38], [10.206, 3.924, 2.625], [8.919, 5.945, 11.553], [7.212, 4.609, 8.352], [2.071, 8.88, 7.17], [6.192, 0.174, 10.349], [2.51, 13.613, 11.695], [6.99, 1.387, 3.048], [9.819, 6.949, 0.22], [6.248, 12.892, 5.062], [9.986, 7.621, 4.034], [9.757, 11.572, 7.236], [0.528, 2.412, 2.198], [0.379, 2.661, 6.139], [3.186, 6.318, 3.477], [0.579, 0.456, 0.842], [5.829, 1.796, 6.891], [0.094, 3.103, 8.427], [3.736, 4.303, 2.431], [4.135, 10.87, 12.366], [6.847, 5.877, 2.219]]}}, "structure_relaxed_by_dft": {"cubic_cell_side_angstrom": 14.558, "positions_angstrom": {"Ge": [[11.989, 5.87, 0.113], [14.535, 8.95, 11.135], [13.074, 10.6, 13.805], [0.776, 0.91, 9.32], [11.293, 13.626, 12.643], [6.253, 7.978, 3.349], [5.384, 0.745, 4.912], [9.381, 5.444, 9.26], [2.693, 2.109, 6.623], [7.32, 13.621, 3.102], [9.319, 6.215, 2.292]], "Sb": [[13.562, 0.222, 5.736], [3.433, 9.613, 10.297], [3.98, 10.532, 6.537], [5.713, 4.597, 12.41], [6.49, 10.28, 1.016], [9.47, 11.775, 0.218], [6.629, 8.55, 12.34], [2.12, 4.69, 11.939], [12.003, 13.552, 2.539], [13.326, 5.204, 3.643], [0.298, 10.776, 7.695], [10.743, 2.944, 11.547]], "Se": [[11.623, 11.137, 8.926], [11.627, 6.412, 5.239], [4.477, 9.102, 2.212], [7.964, 11.677, 8.57], [13.883, 13.891, 8.386], [1.661, 12.259, 4.035], [0.812, 10.157, 14.389], [5.693, 7.464, 5.616], [13.464, 6.873, 1.681], [7.888, 9.725, 3.172], [12.518, 12.253, 4.977], [9.852, 11.814, 12.161], [7.459, 1.84, 11.337], [1.899, 3.805, 0.785], [11.528, 0.553, 10.825], [11.373, 0.635, 7.116], [2.342, 5.583, 5.224], [3.794, 0.466, 13.552], [7.668, 1.707, 13.65], [14.532, 7.104, 9.621], [4.044, 3.292, 10.913], [1.433, 8.378, 12.96], [12.381, 9.056, 12.147], [0.572, 11.104, 10.332], [14.36, 10.876, 4.286], [11.576, 10.445, 1.069], [2.945, 14.203, 1.067], [9.839, 3.586, 5.75], [3.068, 1.137, 4.459], [9.51, 12.69, 3.377], [12.703, 9.26, 8.0], [6.203, 12.894, 1.133], [11.443, 3.605, 0.527], [13.482, 12.816, 13.061], [4.461, 3.706, 6.719], [12.947, 5.823, 12.481], [2.184, 6.342, 9.904], [10.282, 14.32, 0.173], [0.785, 0.801, 11.69], [10.133, 7.355, 8.082], [7.878, 4.758, 6.103], [0.305, 6.737, 5.1], [9.539, 1.194, 5.761], [6.542, 11.137, 12.046], [5.413, 7.86, 10.182], [13.197, 3.47, 12.324], [3.008, 0.728, 8.524], [11.036, 3.755, 9.102], [7.486, 14.055, 8.575], [8.037, 8.423, 8.504], [2.504, 12.671, 6.202], [4.497, 11.548, 8.885], [5.883, 3.035, 14.514], [12.288, 1.299, 3.455], [9.091, 8.319, 11.444], [7.122, 9.171, 6.497], [3.79, 5.999, 13.474], [10.343, 4.038, 2.608], [9.134, 5.959, 11.596], [7.291, 4.698, 8.419], [2.09, 8.892, 7.301], [6.181, 14.556, 10.426], [2.555, 13.777, 12.024], [6.858, 1.404, 3.13], [9.896, 7.026, 0.149], [6.096, 13.03, 5.073], [10.233, 7.745, 3.919], [9.929, 11.689, 7.338], [0.431, 2.419, 1.985], [0.408, 2.951, 6.574], [3.421, 6.105, 3.191], [0.71, 0.295, 0.914], [5.868, 1.818, 6.985], [0.029, 3.149, 8.888], [3.778, 4.037, 2.17], [4.245, 10.845, 12.549], [6.934, 5.971, 2.252]]}}, "run_times": ["melt and quench on a learned NEP in LAMMPS, and an anneal on PET-MAD-S 1.6, 6 runs (100 atoms): 928 to 1,074 s each on 4 vCPUs (AMD EPYC).", "r²SCAN+rVV10 relaxation in VASP, 6 runs (100 atoms): 755 to 1,615 s each on 16 vCPUs (AMD EPYC, Intel Xeon).", "r²SCAN response to a field in VASP, 3 runs (100 atoms): 1,951 to 3,260 s each on 16 vCPUs (AMD EPYC).", "r²SCAN+rVV10 force constants in VASP, 3 runs (100 atoms): 519 to 710 s each on 16 vCPUs (AMD EPYC).", "r²SCAN+rVV10 elastic constants in VASP, 6 runs (100 atoms): 959 to 1,796 s each on 16 vCPUs (AMD EPYC).", "HSE06 levels in VASP, 4 runs (100 atoms): 193 to 242 s each on 16 vCPUs (AMD EPYC).", "r²SCAN optical spectrum in VASP, 4 runs (100 atoms): 446 to 734 s each on 16 vCPUs (AMD EPYC, Intel Xeon).", "r²SCAN response to a field in VASP, with no result: 102 s on 16 vCPUs (AMD EPYC)."]}